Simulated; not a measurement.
{"formula": "RaIn2O4", "space_group": "P2_1/m", "property": "spin–orbit splittings at the band edges", "method": {"name": "r²SCAN with spin–orbit coupling", "program": "dft", "known_error": "In our tests on 11 semiconductors with no atom heavier than tellurium, r²SCAN's split-off energies were typically 5% under the measured ones (in Carrier and Wei, arXiv:cond-mat/0403409), while its gaps are usually too narrow, and its spin splittings have had only one test against measurement (Sakano et al., arXiv:1205.3005)."}, "notes": ["The bands, and so the gap, were made self-consistent with spin–orbit coupling, with no atom moved.", "The crystal has an inversion, which with time reversal keeps every level twofold, so no band's spins are split.", "Coordinates of k are in the reciprocal axes of the conventional cell.", "The remaining notes are on the crystal's structure and ground state.", "Nearly all the compounds of Ra from which the hull is built are copies of like elements' compounds, so a missing competing phase is likelier than usual.", "The gap of an oxide of Zn, Cd, In or tetravalent Sn in r²SCAN is often half the real one."], "structure": {"cell": {"a": 6.413, "b": 4.39, "c": 8.253, "beta": 101.1}, "sites": [["Ra", "2e", 0.2303, 0.25, 0.4245], ["In", "2e", 0.3464, 0.25, 0.8716], ["In", "2e", 0.8447, 0.25, 0.8926], ["O", "2e", 0.0412, 0.25, 0.7028], ["O", "2e", 0.1454, 0.25, 0.068], ["O", "2e", 0.5608, 0.25, 0.6979], ["O", "2e", 0.637, 0.25, 0.0683]], "relaxed_in": "r²SCAN", "starting_structure": "a guess, made by putting other elements into another crystal's structure, with its cell estimated from like compounds, by learned potentials and a fit to DFT's volumes"}, "values": {"r²SCAN_gap_without_the_coupling_eV": 2.5, "r²SCAN_gap_with_the_coupling_eV": 2.46, "valence_top_at": "near k = (0.29, 0.45, 0.2)", "conduction_bottom_at": "Γ", "valence_spin_splitting_meV": 0, "valence_spin_splitting_coefficient_α_eV_Å": 0, "conduction_spin_splitting_meV": 0, "conduction_spin_splitting_coefficient_α_eV_Å": 0}, "ground_state": {"method": "r²SCAN", "program": "dft", "energy_above_hull_meV_per_atom": 0, "magnetic_order": "none"}, "notes_on_the_results": {"notes": ["Without the coupling, neither edge is a threefold level that lies clear of the other bands, so no split-off energy is given."]}, "run_times": {"this_property": ["r²SCAN+SOC single point with band energies (14 atoms, 48 k-points, with a search for the band edges over many further k-points): 5.0 min on 16 vCPUs (AMD EPYC)."]}}